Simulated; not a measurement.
{"formula": "Li6Ac2O5(O2)", "space_group": "P-1", "property": "orbital make-up of the electronic states", "method": {"name": "r²SCAN, with Löwdin's projections of the states", "program": "our DFT code", "known_error": "In our tests on 61 crystals, our DFT code and VASP agreed within 0.05 eV on a centre and 1 point on a share nine times in ten, but another choice of orbitals often changes a share by 10 to 60% of itself, and typically moves a centre by 0.1 eV, or by 0.3 for an early metal's d and 0.7 for a metal's p."}, "notes": ["Our DFT code projects the states on free atoms' orbitals, made orthogonal by Löwdin's method, and our own script averages over energy, so counts and shares are approximate.", "A shell's centre is the mean energy of the middle 80% of its filled states, over all its element's atoms, and its marks are the means around their 10% and 90% points. Its count includes its share of the bonds, so a formally empty shell has one too.", "What a shell has below the lowest energy that is counted, as in the 2s bands of N, O and F, is left out, so its count can be short.", "Energies are from the valence-band top, and states are counted down to −12 eV. A shell may have gaps between its marks, so its centre is a mean and needn't be a level. Weight in a distant band can pull a mark far out, and the centre too.", "The shares of the highest filled and the lowest empty state are means over any states that are degenerate with them. Those within 0.3 eV can differ, since a flatter band nearby can outweigh that state.", "The rest of the states lies in shells that aren't named, such as most elements' outer s, or in no orbital, as between the atoms. Most metals' empty p shells aren't projected on, so their neighbours' counts and shares take in part of that weight.", "The d shell of Ac is wide enough to take in part of the neighbours' states, so its weight in the filled states can be too high.", "The f shell of Ac is empty in the free atom, so its count is mixed in from other states, and its weight in the filled states depends much on the projection.", "r²SCAN puts the empty f levels of Ac too low, so their share of the lowest empty states can be too high.", "The values leave out spin–orbit coupling.", "The remaining notes are on the crystal's structure and ground state.", "The gap in r²SCAN is typically 20 to 30% too narrow, by our tests."], "values": {"filled_shells": {"Ac 6d": {"electrons_per_atom": 1.2, "centre_eV": -1.93, "lower_mark_eV": -3.8, "upper_mark_eV": -0.9}, "Ac 5f": {"electrons_per_atom": 0.5, "centre_eV": -1.33, "lower_mark_eV": -3.6, "upper_mark_eV": -0.4}, "O 2p": {"electrons_per_atom": 4.9, "centre_eV": -1.58, "lower_mark_eV": -4.5, "upper_mark_eV": -0.4}}, "shares_within_0.3_eV_of_the_valence_band_top_percent": {"O 2p": 90, "Ac 5f": 3, "Ac 6d": 1, "the rest": 6}, "shares_within_0.3_eV_of_the_conduction_band_bottom_percent": {"O 2p": 58, "Ac 6d": 14, "Ac 5f": 3, "the rest": 25}, "shares_of_the_highest_filled_state_percent": {"O 2p": 91, "Ac 5f": 3, "the rest": 5}, "shares_of_the_lowest_empty_state_percent": {"O 2p": 50, "Ac 6d": 15, "Ac 5f": 3, "the rest": 32}}, "structure": {"cell": {"a": 5.379, "b": 5.994, "c": 6.132, "alpha": 85.61, "beta": 84.58, "gamma": 64.44}, "sites": [["Li", "2i", 0.1476, 0.1606, 0.7753], ["Li", "2i", 0.3194, 0.6776, 0.0801], ["Li", "2i", 0.4803, 0.3473, 0.5968], ["Ac", "2i", 0.1112, 0.2594, 0.2596], ["O", "1a", 0, 0, 0], ["O", "2i", 0.1907, 0.6099, 0.3871], ["O", "2i", 0.3014, 0.3832, 0.8936], ["O", "2i", 0.4104, 0.9463, 0.563]], "relaxed_in": "r²SCAN", "starting_structure": "a calculated one from the Open Quantum Materials Database"}, "ground_state": {"method": "r²SCAN", "program": "our DFT code", "energy_above_hull_meV_per_atom": 40, "magnetic_order": "none"}, "run_times": {"this_property": ["Our DFT code, r²SCAN single point with density of states (15 atoms, 100 k-points, 1,080-point k-mesh for the density of states): 53 s on 16 vCPUs (Intel Xeon)."]}}